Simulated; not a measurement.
{"series": "Al(CH3CH(CH2)CH3)2(CH2CHCH2)* (CH3CH(CH2)CH3 is isobutyl, C4H9), on the clean faces of conductors", "what_changes": "the face", "about": "These values are gathered from the members' own records, and the series may have further members that aren't given here. A pair of members is compared in the methods that have both. The methods disagree on it if two put it in opposite orders, each by more than any stated margin, and it's otherwise too close to tell if one is within that margin. Signs are counted likewise. A percentage is null where the mean size is within the margin. Agreement between methods doesn't show that they're right.", "quantities": [{"quantity": "the energy of Al(CH3CH(CH2)CH3)2(CH2CHCH2)(g) → Al(CH3CH(CH2)CH3)2(CH2CHCH2)*, in eV", "methods_and_checks": ["Plane-wave PAW DFT. rev-vdW-DF2 made the structures and vibrations, from starts that learned potentials proposed, and r²SCAN+rVV10, optB88-vdW and RPBE are single points on those structures. optB88-vdW is close kin to rev-vdW-DF2, so their agreement shows little, and RPBE has no dispersion, so it binds large fragments too weakly. A star marks what is adsorbed. Each fragment is alone in its cell on a clean face, where a film that grows is crowded and rough. Energies are electronic, with no zero-point energy unless they say so. Against 9 binding energies of H, O and small molecules on Ru, Rh and Ir, derived from measurements, the mean absolute error was 0.33 eV (29% of the mean size) in rev-vdW-DF2, 0.49 (43%) in r²SCAN+rVV10, 0.33 (29%) in optB88-vdW and 0.29 (25%) in RPBE. In rev-vdW-DF2, all of them were too strong. RPBE's error is mostly that of NH₃ and two alkanes, which it binds too weakly or not at all. In rev-vdW-DF2, 7 differences between them of over 0.2 eV (0.61 on average) were 25% off, and 100% had the right sign. So rev-vdW-DF2 missed our pass mark (0.2 eV and 25%, with differences under 50% off and 85% right in sign). Trends between faces are barely tested. No measured case had a halogen, a precursor or a large ligand, or was on Mo or a compound. In all 26 whole reactions that were checked against tabulated enthalpies (of metal halides, carbonyls and RuO₄), all four methods put the way from the gaseous precursor to the film too far uphill, by a mean 1.6 to 1.9 eV a molecule (47% to 57% of the mean size). Their spread doesn't show this error, and how it's shared among the steps is unknown."], "members": [{"member": "CoAl(110)", "note": "It had the program's warning on its electronic state: unconfirmed nonmagnetic state. It is 0.27 eV higher in rev-vdW-DF2 in the lowest pose found with no bond past the usual limit. In DFT 1 of its 4 starts didn't stay whole, and the lowest of those became Al(CH3CH(CH2)CH3)2* + CH2CHCH2*, so this minimum may be a high and short-lived one, whose energy is no guide to how strongly the face binds it.", "rev-vdW-DF2": -3.15, "r²SCAN+rVV10": -3.45, "optB88-vdW": -3.05, "RPBE": -0.93}, {"member": "IrAl(110)", "note": "It has a pose 0.27 eV lower in rev-vdW-DF2 that counts as broken, though its Al–C distance is only 2.77 Å, so its energy depends on where a bond is taken to end. In DFT 2 of its 5 starts didn't stay whole, and the lowest of those became Al(CH3CH(CH2)CH3)2* + CH2CHCH2*, so this minimum may be a high and short-lived one, whose energy is no guide to how strongly the face binds it.", "rev-vdW-DF2": -2.84, "r²SCAN+rVV10": -3.27, "optB88-vdW": -2.78, "RPBE": -0.46}, {"member": "NiAl(100)", "rev-vdW-DF2": -3.05, "r²SCAN+rVV10": -3.25, "optB88-vdW": -3.18, "RPBE": -1.13}, {"member": "NiAl(110)", "note": "In DFT 2 of its 5 starts didn't stay whole, and the lowest of those became Al(CH3CH(CH2)CH3)2* + CH2CHCH2*, so this minimum may be a high and short-lived one, whose energy is no guide to how strongly the face binds it.", "rev-vdW-DF2": -1.59, "r²SCAN+rVV10": -1.83, "optB88-vdW": -1.55, "RPBE": 0.26}, {"member": "Ni₂Al₃(10-11)", "note": "In DFT 1 of its 4 starts didn't stay whole, and the lowest of those became Al(CH3CH(CH2)CH3)(CH2CHCH2)* + CH3CH(CH2)CH3*, so this minimum may be a high and short-lived one, whose energy is no guide to how strongly the face binds it.", "rev-vdW-DF2": -2.44, "r²SCAN+rVV10": -2.54, "optB88-vdW": -2.53, "RPBE": -0.79}, {"member": "RhAl(110)", "note": "It is 0.30 eV higher in rev-vdW-DF2 in the lowest pose found with no bond past the usual limit.", "rev-vdW-DF2": -2.7, "r²SCAN+rVV10": -2.96, "optB88-vdW": -2.65, "RPBE": -0.82}], "agreement": {"margin": 0.05, "all methods but RPBE": {"on_each_member's_sign": {"agree": 6, "disagree": 0}, "on_each_pair's_order": {"agree": 13, "disagree": 1, "too_close_to_tell": 1}}, "all methods": {"on_each_member's_sign": {"agree": 5, "disagree": 1}, "on_each_pair's_order": {"agree": 10, "disagree": 3, "too_close_to_tell": 2}}, "r²SCAN+rVV10 against rev-vdW-DF2": {"on_each_member's_sign": {"agree": 6, "disagree": 0}, "on_each_pair's_order": {"agree": 14, "disagree": 0, "too_close_to_tell": 1}, "mean_difference": -0.255, "mean_absolute_difference_as_percent_of_the_mean_size": 9.7, "mean_absolute_difference_in_changes_between_members_as_percent_of_their_mean_size": 20.2}, "optB88-vdW against rev-vdW-DF2": {"on_each_member's_sign": {"agree": 6, "disagree": 0}, "on_each_pair's_order": {"agree": 14, "disagree": 1}, "mean_difference": 0.005, "mean_absolute_difference_as_percent_of_the_mean_size": 3.0, "mean_absolute_difference_in_changes_between_members_as_percent_of_their_mean_size": 16.5}, "RPBE against rev-vdW-DF2": {"on_each_member's_sign": {"agree": 5, "disagree": 1}, "on_each_pair's_order": {"agree": 11, "disagree": 3, "too_close_to_tell": 1}, "mean_difference": 1.98, "mean_absolute_difference_as_percent_of_the_mean_size": 75.5, "mean_absolute_difference_in_changes_between_members_as_percent_of_their_mean_size": 49.1}}}]}